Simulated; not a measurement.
{"formula": "Gd2Zn17", "space_group": "P6_3/mmc", "property": "Mössbauer parameters", "of": {"nucleus": "155Gd"}, "method": {"name": "r²SCAN", "program": "dft", "known_error": "In our tests its isomer shifts missed 17 measured ones by 0.02 mm/s on average, of a range of 0.7."}, "notes": ["The parameters are for atoms at rest. Velocities are for the γ ray of 86.5 keV. The coupling is eQVzz, for the ground level's tabulated quadrupole moment Q of +1270 mb (Stone, IAEA, INDC(NDS)-0833, 2021). A site's number counts its element's sites in the structure's order.", "The isomer shift is against a source in SmPd₃, from the density at the nucleus by a straight line that is fitted to the measured shifts of 17 sites. Thirteen of those sites are in closely related silicides, and none is in an oxide. In our tests on three metals, Vzz was 0.4 to 1.6 times the measured one.", "Spin–orbit coupling is left out, which can move the gradients at and beside Gd. In our tests it moved some heavy elements' by next to nothing, and Bi's in Bi₂Se₃ by over half.", "The gradients are those of the magnetic state, whose order, uneven filling of the orbitals or slight distortion can give a site a gradient or an asymmetry that the structure's symmetry forbids.", "The remaining notes are on the crystal's structure and ground state.", "r²SCAN can choose the wrong magnetic order in a metal."], "caution": "The crystal's structure or ground state is in some doubt; see the notes after the results.", "values": {"sites": {"Gd1": {"isomer_shift_mm_per_s": 0.59, "quadrupole_coupling_mm_per_s": 1.03, "Vzz_1e21_V_per_m2": 2.34, "asymmetry": 0, "Vzz_axis": "along c"}, "Gd2": {"isomer_shift_mm_per_s": 0.62, "quadrupole_coupling_mm_per_s": -1.87, "Vzz_1e21_V_per_m2": -4.25, "asymmetry": 0, "Vzz_axis": "along c (towards a neighbouring Zn)"}}, "mean_isomer_shift_mm_per_s": 0.6}, "structure": {"cell": {"a": 8.882, "c": 8.654}, "sites": [["Gd", "2b", 0, 0, 0.25], ["Gd", "2c", "1/3", "2/3", 0.25], ["Zn", "4f", "1/3", "2/3", 0.6018], ["Zn", "6g", 0.5, 0, 0], ["Zn", "12j", 0.3701, 0.0405, 0.25], ["Zn", "12k", 0.1624, 0.3248, 0.0195]], "relaxed_in": "r²SCAN", "starting_structure": "a calculated one from the Materials Project"}, "ground_state": {"method": "r²SCAN", "program": "dft", "energy_above_hull_meV_per_atom": 0, "magnetic_order": "ferrimagnetic", "kind_of_order_is_decided_in_this_method": false}, "notes_on_the_results": {"notes": ["No hyperfine field is given, since in our tests at Eu and Gd its contact part was 3 to 8 times the whole measured field.", "The remaining notes are on the crystal's structure and ground state.", "The magnetic order is undecided, since the lowest states are too close to rank with confidence. Its opposed Gd moments are equal, as in an antiferromagnet, and it counts as ferrimagnetic only because no symmetry relates their sites."]}, "run_times": {"this_property": ["r²SCAN single point with electric field gradients, with its SCF unconverged (38 atoms, 6×6×6 k-mesh, spin-polarised): 12 min on 16 vCPUs (Intel Xeon).", "r²SCAN single point with electric field gradients, 3 runs (38 atoms, spin-polarised): from 4.1 min (6×6×6 k-mesh) to 53 min (5×5×5 k-mesh) on 16 vCPUs (Intel Xeon), summing to 62 min.", "Together these used 20 vCPU-hours."]}}